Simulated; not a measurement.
{"fragment": "O", "formula": "O", "covered_by": "Si*, 12 in the cell, or 12.3 a nm²", "face": "CsCl-type RuSi(110)", "about": "Part of a network of reactions for the thermal atomic layer deposition of RuSi on itself. The slab was cut from the crystal at rev-vdW-DF2's lattice (a = 2.931 Å), and is 6.3 Å thick, with its lowest 50% of atoms held and Ru and Si outermost. In rev-vdW-DF2 it had the lowest surface energy of 8 endings of 5 low-index faces that aren't polar, each in its smallest cell, at chemical potentials midway between those of the film's equilibria with its two neighbouring solids. In rev-vdW-DF2's tests of this slab with Cl, CO and an adatom, a finer k-mesh than the energies' moved an energy of adsorption by up to 0.03 eV (1.5%), a wider cell (where the site was the same) by 0.02 eV (1.1%), and more held layers by 0.04 eV (2.2%), where the percentages are of those energies' mean size. The film is taken to be this form of the crystal, though it may grow in another, or be amorphous.", "method": "Plane-wave PAW DFT in our DFT code. rev-vdW-DF2 made the structures and vibrations, from starts that learned potentials proposed, and r²SCAN+rVV10, optB88-vdW and RPBE are single points on those structures. optB88-vdW is close kin to rev-vdW-DF2, so their agreement shows little. RPBE has no dispersion, so it binds large fragments too weakly, to the slab and to each other. A star marks what is adsorbed. Energies are electronic, with no zero-point energy unless they say so. PET-MAD ran with D3 dispersion. The slab is Ru32Si32, with its lowest 32 atoms held, in a cell of 0.97 nm² by 22.5 Å, with a dipole correction. Its k-mesh is 2×2 shifted for structures and 3×3 for energies, which are extrapolated from a Gaussian smearing of 0.2 eV. Each energy had a search for lower electronic states. rev-vdW-DF2's also tested for a magnet, and the other methods have spin only where it found one. In a bond or a structure the slab's atoms are marked (s) and the layer's (l), and z is from the slab's highest atom under the layer alone. Atoms count as bonded within 1.22 times the sum of their covalent radii plus 0.1 Å, and hollows of different stacking aren't told apart. Wavenumbers are with the slab held still, so by the reduced mass the stretch of a bond to one of its atoms is too low, by up to about half where that atom is much the lighter. The layer is held still too, so the stretch of a heavy atom's bond to one of its light atoms can be several times too low. The layer serves as the surface. Its atoms stay near their places in the lowest arrangement found in which all touch the slab, and none of the slab's moves by over about 1.8 Å. Each energy is taken against that layer alone. Whatever the equation names is added to the whole layer. Whether such a layer would form, or last at a process's temperature, isn't tested here.", "the_layer_alone_in_rev-vdW-DF2": {"copies_by_their_bonds": {"Si to 1 Ru and 1 Si": 8, "Si to 2 Ru and 1 Si": 3, "Si to 1 Ru": 1}, "contacts_of_bonding_length_between_copies": {"Si–Si": 17}}, "known_errors": ["Against 9 binding energies of H, O and small molecules on Ru, Rh and Ir, derived from measurements, the mean absolute error was 0.33 eV (29% of the mean size) in rev-vdW-DF2, 0.49 (43%) in r²SCAN+rVV10, 0.33 (29%) in optB88-vdW and 0.29 (25%) in RPBE. In rev-vdW-DF2, all of them were too strong. RPBE's error is mostly that of NH₃ and two alkanes, which it binds too weakly or not at all. In rev-vdW-DF2, 7 differences between them of over 0.2 eV (0.61 on average) were 25% off, and 100% had the right sign. So rev-vdW-DF2 missed our pass mark (0.2 eV and 25%, with differences under 50% off and 85% right in sign). Trends between faces are barely tested. No measured case had a halogen, a precursor or a large ligand, or was on Mo or a compound.", "That check is of clean faces. Among spectators only two values were checked, water's binding among O on Ru and CO's barrier to burning among O on Rh (with 0.44 of a layer, against the measured 0.5), and the mean absolute error was 0.18 eV (20% of the mean size) in rev-vdW-DF2, 0.33 (37%) in r²SCAN+rVV10, 0.18 (21%) in optB88-vdW and 0.27 (30%) in RPBE. These are too few for a pass.", "A lower arrangement may exist. A fragment that is no step's reactant has seldom had such a start.", "Of 161 random states and tops on covered faces, a search twice as long from another seed found one lower by over 0.1 eV for 29 (18%), by 1.12 eV at most, and only a higher one for 25. It found one for 1 of the 2 that had none.", "In 14 random cases with no spin in the narrower cells, VASP's r²SCAN+rVV10 gave the saddles' heights over their two ends within 0.008 eV of this program's on average (1.0% of their mean size), and 0.04 eV at worst."], "search": "The learned potential PET-MAD relaxed 32 starts. Another learned potential relaxed the lowest again, with more starts. DFT relaxed 3 of the proposed structures.", "reaction": "H2O(g) → O* + H2(g)", "its_energy_eV": {"covered": {"rev-vdW-DF2": -1.83, "r²SCAN+rVV10": -2.04, "optB88-vdW": -1.98, "RPBE": -1.44, "range": "0.60 eV, 33% of their mean size (0.21 eV without RPBE)", "signs": "agree"}, "clean": {"rev-vdW-DF2": -0.23, "r²SCAN+rVV10": -0.3, "optB88-vdW": -0.33, "RPBE": 0.26}}, "rise_from_the_clean_face_eV": {"rev-vdW-DF2": -1.61, "r²SCAN+rVV10": -1.73, "optB88-vdW": -1.65, "RPBE": -1.7, "range": "0.12 eV, 7% of their mean size (0.12 eV without RPBE)", "signs": "agree"}, "in_rev-vdW-DF2": {"bonded": "O to 2 Si", "bonded_on_the_clean_face": "O to 2 Ru and 1 Si", "bonds_to_the_slab_Å": {"O1–Si(l)": [1.68, 1.68]}, "bader_charge_e": -1.63, "work_function_eV": {"the_layer_alone": 4.5, "with_it": 4.51}, "wavenumbers_cm-1": "222 424 711", "structure_Å": "O1 0.00 0.00 2.94; Si(l) 1.53 -0.30 2.31; Si(l) -1.25 0.93 2.30"}, "run_times": ["a search for a fragment's layers with the learned potential PET-MAD (84 atoms): 1,604 s on 16 vCPUs (AMD EPYC).", "anneals by molecular dynamics, and relaxations with a learned potential, and not DFT (76 atoms): 107 s on one shared H100.", "relaxations with a learned potential, and not DFT, 2 runs (76 to 77 atoms): 1 to 6 s each on one shared H100.", "rev-vdW-DF2 relaxation of a slab in our DFT code, 8 runs (76 to 77 atoms): 33 to 95 s each on 16 vCPUs (AMD EPYC, Intel Xeon).", "rev-vdW-DF2 single point on a slab in our DFT code, with a search for lower electronic states, 3 runs (76 to 77 atoms): 46 to 196 s each on 16 vCPUs (AMD EPYC, Intel Xeon).", "a search for a fragment's poses with the learned potential PET-MAD (77 atoms): 56 s on 16 vCPUs (AMD EPYC).", "r²SCAN+rVV10 single point on a slab in our DFT code, with a search for lower electronic states, 2 runs (76 to 77 atoms): 168 to 179 s each on 16 vCPUs (AMD EPYC, Intel Xeon).", "optB88-vdW single point on a slab in our DFT code, with a search for lower electronic states, 2 runs (76 to 77 atoms): 40 s each on 16 vCPUs (AMD EPYC).", "RPBE single point on a slab in our DFT code, with a search for lower electronic states, 2 runs (76 to 77 atoms): 28 to 59 s each on 16 vCPUs (AMD EPYC, Intel Xeon).", "rev-vdW-DF2 force constants of an adsorbate by finite differences in our DFT code (77 atoms): 116 s on 16 vCPUs (Intel Xeon)."]}